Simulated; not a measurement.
{"formula": "AgMgCrCl6", "space_group": "P-31c", "property": "magnetic ground state among collinear orders", "method": {"name": "r²SCAN+U (U = 1 eV on Cr)", "program": "dft", "known_error": "On oxides and halides with a U in our tests, it told rightly whether a magnet has a net moment or is an antiferromagnet in 158 of 184, missed measured ordered moments by 0.3 μB on average, and gave an order to 10 of 11 that really have none. Its competing phases and elements may have used any of our builds. Put on one zero, their energies agreed within 0.13 meV per atom in nine of ten, but about one magnetic run in fifty ended in another state."}, "notes": ["The moments are spins alone, and a site's is that within a sphere whose radius is about 0.4 of its atom's shortest bond.", "In our tests on five chlorides and bromides, the gap in r²SCAN with a U was up to 1.5 eV too narrow."], "caution": "Some of these results are doubtful; see the notes after them.", "values": {"magnetic_order": "ferromagnetic", "kind_of_order_is_decided_in_this_method": false, "net_moment_μB_per_formula_unit": 3.0, "magnetisation_T": 0.17, "site_moments_μB": {"Cr": 2.76}, "list_of_orders": [{"order": "parallel spins", "energy_meV_per_magnetic_atom": 0}, {"order": "spins opposed in none of the Cr–Cr pairs at 6.25 Å and half at 6.95 Å", "energy_meV_per_magnetic_atom": 0.3}, {"order": "spins opposed in none of the Cr–Cr pairs at 6.25 Å and all at 6.95 Å", "energy_meV_per_magnetic_atom": 0.7}, {"order": "spins opposed in 2/3 of the Cr–Cr pairs at 6.25 Å and 1/3 at 6.95 Å", "energy_meV_per_magnetic_atom": 0.8}]}, "structure": {"cell": {"a": 6.25, "c": 11.877}, "sites": [["Ag", "2b", 0, 0, 0], ["Mg", "2c", "1/3", "2/3", 0.25], ["Cr", "2d", "2/3", "1/3", 0.25], ["Cl", "12i", 0.0155, 0.3657, 0.6353]], "relaxed_in": "r²SCAN+U (U = 1 eV on Cr)", "starting_structure": "a calculated one from the Alexandria database"}, "ground_state": {"method": "r²SCAN+U", "program": "dft", "energy_above_hull_meV_per_atom": 9}, "notes_on_the_results": {"notes": ["By their coarse meshes of k-points, the list's energies can be several meV off.", "The magnetic order is undecided, since the lowest states are too close to rank with confidence. One of them has opposed spins and no net moment, and the values are for another.", "This is the lowest state found from seven collinear starts. The list's distances and energies, per Cr, are from rougher runs with fewer k-points, on the structure relaxed from parallel spins. With the full k-points, and relaxed only where that promised a gain, the best other state lies 0.3 meV per Cr higher. The gap depends on the order: in r²SCAN+U and on the same k-points, another state, with opposed spins and no net moment, has a gap that is 0.09 eV wider. The list leaves out further states, from +1.0 up."]}}